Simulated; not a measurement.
{"formula": "Co5Ga4Al", "space_group": "P4/mmm", "property": "magnetic ground state among collinear orders", "method": {"name": "r²SCAN", "program": "dft", "known_error": "On metals of V to Ni other than oxides and halides in our tests, it told rightly whether a magnet has a net moment or is an antiferromagnet in 82 of 96, made strong magnets' net moments 14% too large on average, and gave moments to 13 of 22 that have no magnetic order. Its competing phases and elements may have used one too. Put on one zero, their energies agreed within 0.13 meV per atom in nine of ten, but about one magnetic run in fifty ended in another state."}, "notes": ["The moments are spins alone, and a site's is that within a sphere whose radius is about 0.4 of its atom's shortest bond.", "A label such as Co1 counts that element's sites, in the structure's order.", "r²SCAN can give a metal moments that are too large, or that the real one lacks, and can choose the wrong order."], "caution": "Some of these results are doubtful; see the notes after them.", "values": {"magnetic_order": "antiferromagnetic", "kind_of_order_is_decided_in_this_method": true, "net_moment_μB_per_formula_unit": 0.0, "site_moments_μB": {"Co1": [0.7, -0.7], "Co2": [0.73, -0.73], "Co3": [0.66, -0.66]}, "list_of_orders": [{"order": "the ground state's order (spins opposed in all of the Co2–Co3 pairs at 2.78 Å, all of the Co3–Co3 pairs at 2.80 Å, all of the Co1–Co2 pairs at 2.80 Å and none of the Co1–Co1 pairs at 2.88 Å)", "energy_meV_per_magnetic_atom": -24}, {"order": "spins opposed in all of the Co2–Co3 pairs at 2.78 Å, none of the Co3–Co3 pairs at 2.80 Å, all of the Co1–Co2 pairs at 2.80 Å and none of the Co1–Co1 pairs at 2.88 Å", "energy_meV_per_magnetic_atom": -17.7}, {"order": "spins opposed in all of the Co2–Co3 pairs at 2.78 Å, all of the Co3–Co3 pairs at 2.80 Å, half of the Co1–Co2 pairs at 2.80 Å and none of the Co1–Co1 pairs at 2.88 Å", "energy_meV_per_magnetic_atom": -14.9}, {"order": "spins opposed in all of the Co2–Co3 pairs at 2.78 Å, none of the Co3–Co3 pairs at 2.80 Å, none of the Co1–Co2 pairs at 2.80 Å and none of the Co1–Co1 pairs at 2.88 Å", "energy_meV_per_magnetic_atom": 0}]}, "structure": {"cell": {"a": 2.877, "c": 13.994}, "sites": [["Co", "1a", 0, 0, 0], ["Co", "2g", 0, 0, 0.2005], ["Co", "2g", 0, 0, 0.4001], ["Ga", "2h", 0.5, 0.5, 0.1003], ["Ga", "2h", 0.5, 0.5, 0.3012], ["Al", "1d", 0.5, 0.5, 0.5]], "relaxed_in": "r²SCAN", "starting_structure": "a calculated one from the Alexandria database"}, "ground_state": {"method": "r²SCAN", "program": "dft", "energy_above_hull_meV_per_atom": 0}, "notes_on_the_results": {"notes": ["By their coarse meshes of k-points, the list's energies can be several meV off.", "Spins are opposed in all of the Co2–Co3 pairs at 2.79 Å and in all of the Co3–Co3 pairs at 2.80 Å. The spins form alternating (001) layers, 2.8 Å apart.", "This is the lowest state found from 29 collinear starts. The list's distances and energies, per Co, are from rougher runs with fewer k-points, on the structure relaxed from parallel spins. With the two compared states relaxed and with the full k-points, this state lies 6.4 meV per Co below the state that parallel spins led to. Some spins of a parallel start turned over by themselves, so there is no relaxed parallel state to compare with. The list leaves out further states, from −14.5 up."]}}